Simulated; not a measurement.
{"formula": "Ba3Se2S", "space_group": "C2/c", "property": "effective masses", "method": {"name": "r²SCAN+rVV10 without spin–orbit coupling or phonons, as the bare bands' conductivity masses, averaged over each edge's carriers at 300 K", "program": "The DFT code and BoltzTraP2 26.3.1", "known_error": "In our tests against HSE06 with spin–orbit coupling, r²SCAN's mean masses were 8% off for the electrons of 12 semiconductors and 13% off for the holes of nine, which were mostly too light."}, "notes": ["A carrier's mass is the harmonic mean over directions.", "The distance to the next band is the least at one k-point, among the states within 0.1 eV of the edge.", "Coordinates of k are in the reciprocal axes of the conventional cell.", "The remaining notes are on the crystal's structure and ground state.", "The gap in r²SCAN+rVV10 is typically 20 to 30% too narrow, by our tests."], "structure": {"cell": {"a": 8.008, "b": 13.87, "c": 8.002, "beta": 109.45}, "sites": [["Ba", "4c", 0.25, 0.25, 0], ["Ba", "8f", 0.2422, 0.0808, 0.5011], ["Se", "4e", 0, 0.2512, 0.25], ["Se", "4e", 0, 0.5832, 0.25], ["S", "4e", 0, 0.916, 0.25]], "relaxed_in": "r²SCAN+rVV10", "starting_structure": "a calculated one from the Alexandria database"}, "values": {"electron_mass_mₑ": 0.43, "electron_masses_by_direction_mₑ": {"at 5° from [101]": 0.42, "along b": 0.43, "at 5° from [10−1]": 0.44}, "electron_density_of_states_mass_mₑ": 1.0, "effective_density_of_conduction_states_at_300_K_per_cm3": 2.5e+19, "conduction_bottom_at": "zone-boundary point k = (0, 1, 0)", "distance_to_the_next_conduction_band_eV": 0.45, "hole_mass_mₑ": 0.91, "hole_masses_by_direction_mₑ": {"at 13° from the normal to the bc plane": 0.88, "along b": 0.91, "at 13° from c": 0.95}, "hole_density_of_states_mass_mₑ": 1.9, "effective_density_of_valence_states_at_300_K_per_cm3": 6.7e+19, "valence_top_at": "Γ", "distance_to_the_next_valence_band_eV": 0.0}, "ground_state": {"method": "r²SCAN+rVV10", "program": "dft", "energy_above_hull_meV_per_atom": 6, "magnetic_order": "none"}, "run_times": {"this_property": ["r²SCAN+rVV10 single point with band energies, 6 runs (12 atoms, 3×3×3 k-mesh): from 11 s (bands at 39 k-points) to 42 s (bands at 320 k-points) on 16 vCPUs (Intel Xeon), summing to 2.9 min.", "BoltzTraP2, band interpolation and Boltzmann transport (12 atoms, 8 bands, 793 irreducible k-points): 36 s on 4 vCPUs (AMD EPYC).", "Together these used 49 vCPU-minutes."]}}